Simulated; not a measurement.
{"formula": "LiCrO2", "space_group": "R-3m", "property": "electronic permittivity and Born charges", "method": {"name": "HSE06 perturbation theory, with the ions held, on the structure from r²SCAN+U (U = 1 eV on Cr), in its magnetic order and averaged over that order's domains", "program": "dft", "known_error": "In our tests of HSE06 on 15 magnetic insulators, beside four in which it gave no value or didn't finish, the electronic permittivity was typically 6% from the measured one, and no crystal's mean error was much over 10%, except in two compounds of Eu, whose values were 20 and 51% too high."}, "notes": ["The indices and the reflectance, at normal incidence, hold well below the gap and above the vibrations, and the polarisability is by Clausius and Mossotti's relation. A single permittivity is a mean over directions, and the single index and the reflectance follow from the mean electronic permittivity. The principal indices are listed lowest first, and the birefringence is their spread.", "Tensors have x along a and y in the plane of a and b, and a Born tensor is that of the atom at its site's listed position, with a row for each direction of the field.", "The structure's stability wasn't tested in HSE06.", "The remaining notes are on the crystal's structure and ground state.", "In our tests on oxides, the gap in r²SCAN with a U missed measured ones by 0.5 eV on average, and was about as often too wide as too narrow.", "r²SCAN+U can choose the wrong magnetic order, or give one to a crystal that really has none."], "caution": "The crystal's structure or ground state is in some doubt; see the notes after the results.", "values": {"electronic_permittivity": 4.14, "refractive_index": 2.03, "principal_refractive_indices": [1.811, 2.138, 2.138], "birefringence": 0.326, "reflectance_below_the_gap": 0.116, "electronic_polarisability_Å3_per_formula_unit": 4.26, "electronic_permittivity_tensor": [[4.57, 0, 0], [0, 4.57, 0], [0, 0, 3.28]], "born_charges_e": [{"site": "Li", "mean": 1.26, "tensor": [[1.1, 0, 0], [0, 1.1, 0], [0, 0, 1.58]]}, {"site": "Cr", "mean": 2.84, "tensor": [[3.47, 0, 0], [0, 3.47, 0], [0, 0, 1.57]]}, {"site": "O", "mean": -2.05, "tensor": [[-2.28, 0, 0], [0, -2.28, 0], [0, 0, -1.57]]}]}, "structure": {"cell": {"a": 2.9, "c": 14.382}, "sites": [["Li", "3a", 0, 0, 0], ["Cr", "3b", 0, 0, 0.5], ["O", "6c", 0, 0, 0.2424]], "relaxed_in": "r²SCAN+U (U = 1 eV on Cr)", "starting_structure": "a measured one from the Crystallography Open Database"}, "ground_state": {"method": "r²SCAN+U", "program": "dft", "energy_above_hull_meV_per_atom": 0, "magnetic_order": "antiferromagnetic"}, "notes_on_the_results": {"notes": ["The remaining notes are on the crystal's structure and ground state.", "A non-collinear magnetic order, of which none was calculated, is likely to be lower.", "In its magnetic order, a distortion strains the crystal by up to 0.3% and shifts atoms by up to 0.02 Å, which is averaged out in the structure that is given."]}, "run_times": {"this_property": ["HSE06 single point (16 atoms, 16 k-points, spin-polarised): 16 s on 16 vCPUs (Intel Xeon).", "HSE06 DFPT permittivity and Born charges with their ground state (16 atoms, 16 k-points, further k-points of its own for the field's response, spin-polarised): 3.0 min on 16 vCPUs (Intel Xeon).", "Together these used 51 vCPU-minutes."]}}